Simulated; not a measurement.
{"formula": "K2NiF4", "space_group": "I4/mmm", "property": "band gap", "method": {"name": "HSE06, without phonons or spin–orbit coupling", "program": "dft", "known_error": "In our tests on 44 magnetic insulators of 3d metals, HSE06 missed the measured gap, mostly an edge of absorption, by 0.7 eV on average, and was usually too wide."}, "notes": ["Whether the gap is direct is judged in the zone of the magnetic cell, which is twice as large as the crystal's primitive cell and folds its bands.", "Excitations within a partly filled d shell can absorb light far below this gap.", "The remaining notes are on the crystal's structure and ground state.", "r²SCAN+U can choose the wrong magnetic order, or give one to a crystal that really has none."], "values": {"band_gap_eV": 6.34, "gap_type": "indirect", "least_direct_gap_eV": 6.37, "sizes_of_the_largest_moments_within_atomic_spheres_μB": {"Ni": 1.75}}, "measured": ["Measured: ordered moment 2 μB (K2NiF4 type, for Ni)."], "structure": {"cell": {"a": 4.01, "c": 13.039}, "sites": [["K", "4e", 0, 0, 0.3548], ["Ni", "2a", 0, 0, 0], ["F", "4c", 0, 0.5, 0], ["F", "4e", 0, 0, 0.1539]], "relaxed_in": "r²SCAN+U (U = 2.4 eV on Ni)", "starting_structure": "a measured one from the Crystallography Open Database"}, "ground_state": {"method": "r²SCAN+U", "program": "dft", "energy_above_hull_meV_per_atom": 0, "band_gap_eV": 5.23, "magnetic_order": "antiferromagnetic"}, "run_times": {"this_property": ["HSE06 single point with band energies (14 atoms, 36 k-points, bands at 3 k-points, spin-polarised): 25 s on 16 vCPUs (AMD EPYC)."]}}